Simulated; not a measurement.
{"formula": "Li2SrP2O7", "space_group": "R32", "property": "Bader charges", "method": {"name": "r²SCAN, with Bader's analysis of the density", "program": "our DFT code", "known_error": "In our tests on over 100 crystals, our DFT code's and VASP's mean charges of an element differed by 0.01 e in the median, and by about 0.3 e at most, in perchlorates, where our DFT code's match a calculation with all the electrons."}, "notes": ["A Bader charge is not an oxidation state: in a salt it's usually smaller, and in an alloy it also counts how the atoms share the space.", "Our own script averages the atoms' charges, and gives any maximum of the density on a bond between two like atoms of a non-metal or metalloid to those atoms.", "The remaining notes are on the crystal's structure and ground state.", "The gap in r²SCAN is typically 20 to 30% too narrow, by our tests."], "structure": {"cell": {"a": 5.232, "c": 21.573}, "sites": [["Li", "6c", 0, 0, 0.2433], ["Sr", "3a", 0, 0, 0], ["P", "6c", 0, 0, 0.4263], ["O", "3b", 0, 0, 0.5], ["O", "18f", 0.0243, 0.2901, 0.4064]], "relaxed_in": "r²SCAN", "starting_structure": "a calculated one from the Alexandria database"}, "values": {"mean_charges_e": {"Li": 0.91, "Sr": 1.71, "P": 3.89, "O": -1.62}, "mean_basin_volumes_Å3": {"Li": 3.4, "Sr": 17.8, "P": 2.8, "O": 18.5}}, "ground_state": {"method": "r²SCAN", "program": "our DFT code", "energy_above_hull_meV_per_atom": 61, "magnetic_order": "none"}, "notes_on_the_results": {"notes": ["The basins leave out 6% of the cell, where the density is under 0.001 electrons per bohr³."]}, "run_times": {"this_property": ["Our DFT code, r²SCAN single point with Bader charges (12 atoms, 245 k-points): 32 s on 4 vCPUs (Intel Xeon)."]}}